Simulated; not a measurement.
{"formula": "AgVBr6", "space_group": "R-3", "property": "relaxed structure and formation energy", "method": {"name": "r²SCAN+rVV10", "program": "dft"}, "notes": ["A learned potential took the relaxation's first steps, and DFT finished it. No distortion of lower symmetry was looked for, except any that an order of spins or orbitals brings, so the crystal may be unstable against one.", "The hull is built from a list of measured and predicted phases of these elements, in the same method. Most of those were relaxed by a learned potential and then loosely by DFT, which in a few left the potential's cell as it was.", "In our tests the cohesive energies of 22 transition metals missed by 0.4 eV per atom on average, and a compound carries its elements' errors in proportion.", "Our list of phases has no other structure of this formula, so none was compared.", "r²SCAN+rVV10 puts Cu's and Ag's filled d levels too high, so such a compound's gap is typically 1 to 2 eV too narrow, and can close."], "caution": "Some of these results are doubtful; see the notes after them.", "structure": {"cell": {"a": 6.396, "c": 17.61}, "sites": [["Ag", "3a", 0, 0, 0], ["V", "3b", 0, 0, 0.5], ["Br", "18f", 0.0225, 0.3238, 0.4212]], "relaxed_in": "r²SCAN+rVV10", "before_relaxation": {"source": "a calculated one from the Alexandria database", "space_group": "R-3", "cell": {"a": 6.594, "c": 17.887}, "sites": [["Ag", "3a", 0, 0, 0], ["V", "3b", 0, 0, 0.5], ["Br", "18f", 0.0149, 0.3135, 0.4216]]}}, "values": {"formation_energy_eV_per_atom": -0.658, "energy_above_hull_meV_per_atom": 40, "cohesive_energy_eV_per_atom": 2.78, "band_gap_eV": 0.28, "gap_is_direct": false, "least_direct_gap_eV": 0.37, "density_g_per_cm3": 5.1, "volume_Å3_per_atom": 26.0, "magnetic_order": "none", "dimensions_of_bonding": 3, "is_polar": false, "nearest_neighbours_Å": {"V–Br": 2.44, "Ag–Br": 2.78}, "neighbours": {"Ag": "6 Br at 2.78 Å [AgBr₆ octahedron]", "V": "6 Br at 2.44 Å [VBr₆ octahedron]", "Br": "1 V at 2.44 Å and 1 Ag at 2.78 Å (V–Br–Ag 129°)"}, "lowest_mixture_of_other_formulas": [{"formula": "VBr3", "space_group": "R-3", "share_of_atoms": 0.5, "formation_energy_eV_per_atom": -1.164, "structure_is_by_analogy": true}, {"formula": "Ag3Br4", "space_group": "C2/m", "share_of_atoms": 0.292, "formation_energy_eV_per_atom": -0.397, "structure_is_by_analogy": true}, {"formula": "Br2", "share_of_atoms": 0.208}], "energy_above_that_mixture_meV_per_atom": 40}, "notes_on_the_results": {"notes": ["With a gap as narrow as this crystal's, r²SCAN+rVV10 can put the wrong valley lowest, as it does in Ge.", "Through its 6 Br, Ag shares corners with 6 V. Through its 6 Br, V shares corners with 6 Ag.", "The formation energy is relative to fcc Ag, bcc V and solid Br₂.", "No lower state came from starting with parallel or opposed spins.", "The band gap is indirect, from the zone-boundary point k = (0, 0.5, 1) to the zone-boundary point k = (0.5, 0, 0.5). The least direct gap lies at the zone-boundary point k = (0.5, 0, 0.5). Here k is in the reciprocal axes of the conventional cell."], "on_the_method": {"known_error": "On compounds with a large volume per atom in our tests, it missed measured formation enthalpies by 0.06 eV per atom and volumes by 1.7% on average. Its competing phases and elements may have used any of our builds. Put on one zero, their energies agreed within 0.13 meV per atom in nine of ten, but about one magnetic run in fifty ended in another state."}}, "run_times": {"relaxation_and_ground_state": ["The learned potential PET-OMat, first guess at the structure, which DFT may not use (8 atoms): 24 s on 4 vCPUs (AMD EPYC).", "r²SCAN+rVV10 single point, 7 runs: from 6 s (8 atoms, 4×4×4 k-mesh, light settings) to 34 s (16 atoms, 32 k-points, spin-polarised, light settings) on 4 vCPUs (Intel Xeon), summing to 1.7 min.", "r²SCAN+rVV10 single point, 2 runs (16 atoms, 32 k-points, spin-polarised, light settings): 14 to 15 s each on 16 vCPUs (Intel Xeon).", "r²SCAN+rVV10 relaxation (8 atoms, 98 k-points, 6 steps): 6 s on 16 vCPUs (AMD EPYC).", "r²SCAN+rVV10 single point with band energies (8 atoms, 5×5×5 k-mesh, bands at 112 k-points): 5 s on 16 vCPUs (Intel Xeon).", "r²SCAN+rVV10 single point with band energies, 2 runs (8 atoms, 5×5×5 k-mesh): 7 s (bands at 15 k-points) and 14 s (bands at 44 k-points) on 4 vCPUs (Intel Xeon).", "Together these used 20 vCPU-minutes."]}}